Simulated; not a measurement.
{"material": "PtSeS on Mo₀.₇₅W₀.₂₅S₂", "family": "stacked monolayers of transition-metal dichalcogenides", "design": {"first": "Mo0.75W0.25S2", "second": "PtSeS"}, "what": "The band offsets of one monolayer on another. The barrier for an electron is the second sheet's conduction edge less the first's, and for a hole the first's valence edge less the second's. Where a sheet's two faces are of different elements, the one named last faces the other sheet. A polar sheet's free structure may be given either way up. No sheet's stability was tested. Structures are Cartesian, in Å.", "method": "Each free sheet is relaxed in r²SCAN+rVV10 within its structure type, after a rough relaxation in PBEsol. Its band edges against the vacuum are HSE06's, with r²SCAN's shift by spin–orbit coupling. A slightly strained common cell, relaxed in r²SCAN+rVV10, adds the dipole that joining makes. It stands for a twisted or incommensurate stack, on which the spacing and binding depend. The sheets' mixing of states and screening of each other are left out, as are excitons, and an alloy is one ordered cell. All is in VASP, without spin polarisation.", "check_against_measurements": {"summary": "Five measured barriers for electrons, all between dichalcogenides of Mo, W or Pt, were missed by 0.07 eV on average, and the difference between two that share a sheet by 0.13 eV, against 0.29 for predicting no change. Three are differences of excitons' energies that neglect their binding, so are probably too small (Baranowski 2017, Catanzaro 2023, Zhao 2024), one is converted from a valence offset (Li 2021, with Goryca 2019's gaps), and the only one from tunnelling spectra was missed by 0.26 eV (Zhang 2025). No polar sheet, no sheet of Zr, Hf or Pd, and no gap or binding energy was checked.", "properties": {"barrier for electrons": {"bar": "missed, with only five measured junctions and four independent changes, where it asks for six of each (their error in a change was 0.13 eV, against 0.29 for predicting none)", "least_change_taken_as_resolved": "0.3 eV"}}, "failed": {"barrier for holes": "an error in a change of 1.12 eV, against a bar of 0.35 and 1.07 for predicting no change, mostly through three doubtful measurements among nine"}}, "first": {"name": "Mo0.75W0.25S2", "formula": "Mo3WS8", "structure_type": "trigonal prisms, with the metals ordered in a 2×2 cell", "edges_against_the_facing_vacuum_eV": {"r2SCAN": {"valence": -6.063, "conduction": -4.268}, "HSE06": {"valence": -6.303, "conduction": -4.122}, "HSE06_with_spin_orbit_shift": {"valence": -6.196, "conduction": -4.132}}, "edges_in_this_cell's_zone": ["K", "K"], "gap_eV": 2.064, "least_direct_gap_eV": 2.064, "vacuum_rise_from_far_to_facing_side_eV": 0.0, "before_relaxing": {"symbols": ["S", "Mo", "S", "S", "Mo", "S", "S", "Mo", "S", "S", "W", "S"], "cell": [[6.3142, 0.0, 0.0], [-3.1571, 5.468258, 0.0], [0.0, 0.0, 17.153204]], "positions": [[-0.0, 1.822753, 7.0], [0.0, 0.0, 8.576602], [-0.0, 1.822753, 10.153204], [-1.57855, 4.556881, 7.0], [-1.57855, 2.734129, 8.576602], [-1.57855, 4.556881, 10.153204], [3.1571, 1.822753, 7.0], [3.1571, 0.0, 8.576602], [3.1571, 1.822753, 10.153204], [1.57855, 4.556881, 7.0], [1.57855, 2.734129, 8.576602], [1.57855, 4.556881, 10.153204]]}, "relaxed": {"symbols": ["S", "Mo", "S", "S", "Mo", "S", "S", "Mo", "S", "S", "W", "S"], "cell": [[6.349669, 0.0, 0.0], [-3.174834, 5.498974, 0.0], [0.0, 0.0, 17.115936]], "positions": [[0.002438, 1.834399, 7.001207], [-3.170105, 5.496244, 8.557968], [0.002438, 1.834399, 10.114729], [-1.587417, 4.582479, 7.0], [-1.587417, 2.754948, 8.557968], [-1.587417, 4.582479, 10.115936], [3.172396, 1.834399, 7.001207], [-0.00473, 5.496244, 8.557968], [3.172396, 1.834399, 10.114729], [1.587417, 4.579663, 7.001207], [1.587417, 2.749487, 8.557968], [1.587417, 4.579663, 10.114729]]}}, "second": {"name": "PtSeS", "formula": "PtSeS", "structure_type": "octahedra, like CdI₂", "edges_against_the_facing_vacuum_eV": {"r2SCAN": {"valence": -6.623, "conduction": -4.838}, "HSE06": {"valence": -6.923, "conduction": -4.655}, "HSE06_with_spin_orbit_shift": {"valence": -6.786, "conduction": -4.675}}, "edges_in_this_cell's_zone": ["Γ", "0.45 Å⁻¹ from Γ"], "gap_eV": 2.111, "least_direct_gap_eV": 2.29, "vacuum_rise_from_far_to_facing_side_eV": 0.744, "before_relaxing": {"symbols": ["S", "Pt", "Se"], "cell": [[3.4463, 0.0, 0.0], [-1.72315, 2.984583, 0.0], [0.0, 0.0, 16.970596]], "positions": [[-0.0, 1.989722, 7.0], [0.0, 0.0, 8.359818], [1.72315, 0.994861, 9.970596]]}, "relaxed": {"symbols": ["S", "Pt", "Se"], "cell": [[3.606292, 0.0, 0.0], [-1.803146, 3.12314, 0.0], [0.0, 0.0, 16.576884]], "positions": [[-0.0, 2.082093, 7.0], [-0.0, 0.0, 8.224162], [1.803146, 1.041047, 9.576884]]}}, "alignment": "type II, with electrons in PtSeS and holes in Mo₀.₇₅W₀.₂₅S₂, 1.55 eV apart", "barriers_from_first_into_second_eV": {"electron": -0.511, "hole": 0.558}, "stack": {"principal_strains": [[0.012, 0.012], [-0.0116, -0.0116]], "spacing_A": 3.358, "rigid_binding_meV_per_A2": 16.02, "rise_of_second_sheet_by_the_dipole_eV": 0.032, "before_relaxing": {"symbols": ["S", "Mo", "S", "S", "Mo", "S", "S", "Mo", "S", "S", "W", "S", "S", "Mo", "S", "S", "Mo", "S", "S", "Mo", "S", "S", "W", "S", "S", "Mo", "S", "S", "Mo", "S", "S", "Mo", "S", "S", "W", "S", "S", "Mo", "S", "S", "Mo", "S", "S", "Mo", "S", "S", "W", "S", "S", "Pt", "Se", "S", "Pt", "Se", "S", "Pt", "Se", "S", "Pt", "Se", "S", "Pt", "Se", "S", "Pt", "Se", "S", "Pt", "Se", "S", "Pt", "Se", "S", "Pt", "Se", "S", "Pt", "Se", "S", "Pt", "Se", "S", "Pt", "Se", "S", "Pt", "Se"], "cell": [[12.851899, 0.0, 0.0], [-6.42595, 11.13007, 0.0], [0.0, 0.0, 23.09482]], "positions": [[0.002467, 1.856436, 7.001207], [-3.208189, 5.562272, 8.557968], [0.002467, 1.856436, 10.114729], [-1.606488, 4.63753, 7.0], [-1.606487, 2.788044, 8.557968], [-1.606488, 4.63753, 10.115936], [3.210507, 1.856436, 7.001207], [-0.004788, 5.562272, 8.557968], [3.210507, 1.856436, 10.114729], [1.606487, 4.63468, 7.001207], [1.606487, 2.782518, 8.557968], [1.606487, 4.63468, 10.114729], [-3.210508, 7.421471, 7.001207], [-6.421164, 11.127307, 8.557968], [-3.210508, 7.421471, 10.114729], [-4.819463, 10.202565, 7.0], [-4.819462, 8.353079, 8.557968], [-4.819463, 10.202565, 10.115936], [-0.002468, 7.421471, 7.001207], [-3.217762, 11.127307, 8.557968], [-0.002468, 7.421471, 10.114729], [-1.606488, 10.199715, 7.001207], [-1.606488, 8.347553, 8.557968], [-1.606488, 10.199715, 10.114729], [6.428416, 1.856436, 7.001207], [3.21776, 5.562272, 8.557968], [6.428416, 1.856436, 10.114729], [4.819462, 4.63753, 7.0], [4.819462, 2.788044, 8.557968], [4.819462, 4.63753, 10.115936], [9.636456, 1.856436, 7.001207], [6.421162, 5.562272, 8.557968], [9.636456, 1.856436, 10.114729], [8.032436, 4.63468, 7.001207], [8.032436, 2.782518, 8.557968], [8.032436, 4.63468, 10.114729], [3.215442, 7.421471, 7.001207], [0.004785, 11.127307, 8.557968], [3.215442, 7.421471, 10.114729], [1.606487, 10.202565, 7.0], [1.606487, 8.353079, 8.557968], [1.606487, 10.202565, 10.115936], [6.423481, 7.421471, 7.001207], [3.208187, 11.127307, 8.557968], [6.423481, 7.421471, 10.114729], [4.819461, 10.199715, 7.001207], [4.819461, 8.347553, 8.557968], [4.819461, 10.199715, 10.114729], [9.207469, 1.311546, 13.517936], [10.69038, 2.738478, 14.742098], [8.713164, 3.30925, 16.09482], [6.735949, 3.880024, 13.517936], [8.218861, 5.306955, 14.742098], [6.241645, 5.877728, 16.09482], [5.747342, 0.455387, 13.517936], [7.230253, 1.882318, 14.742098], [5.253038, 2.453091, 16.09482], [4.26443, 6.448501, 13.517936], [5.747342, 7.875433, 14.742098], [3.770126, 8.446206, 16.09482], [3.275823, 3.023864, 13.517936], [4.758734, 4.450796, 14.742098], [2.781519, 5.021569, 16.09482], [-4.138734, 10.729298, 13.517936], [3.770127, 1.026159, 14.742098], [1.792911, 1.596932, 16.09482], [1.792911, 9.016979, 13.517936], [3.275822, 10.443911, 14.742098], [1.298607, 11.014684, 16.09482], [0.804304, 5.592342, 13.517936], [2.287215, 7.019274, 14.742098], [0.31, 7.590047, 16.09482], [-0.184304, 2.167705, 13.517936], [1.298607, 3.594637, 14.742098], [-0.678608, 4.16541, 16.09482], [5.253038, 9.873138, 13.517936], [0.31, 0.17, 14.742098], [11.184683, 0.740773, 16.09482], [-1.667215, 8.16082, 13.517936], [-0.184304, 9.587752, 14.742098], [-2.16152, 10.158524, 16.09482], [10.196076, 4.736183, 13.517936], [-1.172912, 6.163115, 14.742098], [-3.150127, 6.733887, 16.09482], [7.724557, 7.304661, 13.517936], [-3.644431, 8.731592, 14.742098], [7.230253, 9.302365, 16.09482]]}, "relaxed": {"symbols": ["S", "Mo", "S", "S", "Mo", "S", "S", "Mo", "S", "S", "W", "S", "S", "Mo", "S", "S", "Mo", "S", "S", "Mo", "S", "S", "W", "S", "S", "Mo", "S", "S", "Mo", "S", "S", "Mo", "S", "S", "W", "S", "S", "Mo", "S", "S", "Mo", "S", "S", "Mo", "S", "S", "W", "S", "S", "Pt", "Se", "S", "Pt", "Se", "S", "Pt", "Se", "S", "Pt", "Se", "S", "Pt", "Se", "S", "Pt", "Se", "S", "Pt", "Se", "S", "Pt", "Se", "S", "Pt", "Se", "S", "Pt", "Se", "S", "Pt", "Se", "S", "Pt", "Se", "S", "Pt", "Se"], "cell": [[12.851899, 0.0, 0.0], [-6.42595, 11.13007, 0.0], [0.0, 0.0, 23.072945]], "positions": [[0.00383, 1.85631, 7.000297], [-3.206306, 5.56182, 8.549008], [0.005052, 1.852452, 10.081357], [-1.60684, 4.638748, 7.000777], [-1.604754, 2.789917, 8.543046], [-1.600998, 4.63748, 10.092688], [3.209964, 1.856635, 7.003359], [-0.003536, 5.561743, 8.547821], [3.209329, 1.851331, 10.090291], [1.607683, 4.634325, 7.003569], [1.607793, 2.78162, 8.546196], [1.60992, 4.630191, 10.093461], [-3.209523, 7.421033, 7.004545], [-6.421248, 11.125606, 8.542416], [-3.20939, 7.420151, 10.096654], [-4.819913, 10.202031, 7.0], [-4.820376, 8.352128, 8.5473], [-4.825251, 10.19896, 10.089863], [-0.003592, 7.422364, 7.004785], [-3.219288, 11.124659, 8.547216], [-0.002078, 7.422138, 10.094909], [-1.606062, 10.198731, 7.004658], [-1.606874, 8.34718, 8.550268], [-1.607392, 10.197257, 10.096677], [6.428848, 1.856612, 7.004408], [3.219054, 5.561927, 8.549817], [6.431103, 1.857637, 10.095794], [4.818816, 4.637856, 7.002705], [4.819795, 2.788725, 8.549502], [4.818478, 4.63697, 10.099685], [9.634769, 1.85785, 7.001474], [6.420116, 5.561347, 8.549852], [9.639872, 1.861313, 10.083957], [8.032821, 4.634462, 7.004332], [8.03231, 2.784128, 8.548288], [8.036306, 4.635293, 10.095724], [3.215757, 7.421118, 7.004133], [0.004474, 11.127866, 8.549108], [3.213592, 7.424035, 10.094957], [1.604846, 10.203079, 7.00128], [1.606025, 8.355385, 8.548743], [1.604719, 10.208127, 10.094641], [6.421866, 7.421383, 7.003795], [3.205981, 11.128491, 8.543747], [6.418643, 7.422631, 10.091687], [4.819299, 10.198634, 7.000851], [4.817485, 8.347541, 8.547518], [4.815414, 10.202487, 10.083351], [9.203874, 1.307145, 13.455053], [10.689837, 2.738753, 14.693518], [8.711852, 3.309905, 16.071925], [6.733474, 3.879473, 13.447283], [8.218079, 5.306932, 14.692077], [6.241232, 5.877413, 16.072945], [5.748507, 0.454889, 13.447429], [7.228552, 1.882581, 14.692673], [5.253053, 2.454365, 16.072575], [4.266488, 6.446532, 13.447452], [5.748034, 7.87413, 14.693084], [3.770388, 8.444877, 16.071689], [3.276852, 3.028983, 13.449651], [4.759089, 4.451414, 14.69249], [2.782722, 5.021412, 16.07224], [-4.133218, 10.733493, 13.452788], [3.771181, 1.027183, 14.69232], [1.793813, 1.597736, 16.071535], [1.794268, 9.01151, 13.449026], [3.275595, 10.443189, 14.693208], [1.29813, 11.014446, 16.071232], [0.801249, 5.594163, 13.448776], [2.287619, 7.018396, 14.691568], [0.309855, 7.589271, 16.070918], [-0.186067, 2.171354, 13.458672], [1.299729, 3.595953, 14.693062], [-0.678617, 4.166082, 16.071047], [5.257196, 9.86947, 13.457237], [0.310662, 0.170088, 14.693802], [11.184545, 0.740675, 16.071368], [-1.66753, 8.161812, 13.446091], [-0.184401, 9.586297, 14.690138], [-2.160353, 10.158964, 16.070766], [-2.662026, 4.737684, 13.450815], [-1.173576, 6.163893, 14.690625], [-3.151115, 6.73429, 16.071062], [7.727089, 7.304801, 13.448293], [-3.643109, 8.73207, 14.690983], [7.230902, 9.301926, 16.071549]]}}, "run_times": ["r²SCAN+rVV10 relaxation of a free sheet in VASP, on 5×5 k-points (12 atoms): 1,232 s on 16 vCPUs (AMD EPYC).", "r²SCAN and HSE06 bands of a free sheet in VASP, on 6×6 k-points (12 atoms): 206 s on 60 vCPUs (Intel Xeon).", "r²SCAN bands of a free sheet with spin–orbit coupling in VASP, on 6×6 k-points (12 atoms): 203 s on 60 vCPUs (Intel Xeon).", "r²SCAN+rVV10 relaxation of a free sheet in VASP, on 9×9 k-points (3 atoms): 334 s on 16 vCPUs (Intel Xeon).", "r²SCAN and HSE06 bands of a free sheet in VASP, on 18×18 k-points (3 atoms): 274 s on 16 vCPUs (AMD EPYC).", "r²SCAN bands of a free sheet with spin–orbit coupling in VASP, on 36×36 k-points (3 atoms): 374 s on 16 vCPUs (Intel Xeon).", "r²SCAN+rVV10 search for the stack's spacing in VASP, on 2×2 k-points (87 atoms): 1,435 s on 60 vCPUs (Intel Xeon).", "r²SCAN+rVV10 relaxation of the stack in VASP, on 2×2 k-points (87 atoms): 1,446 s on 60 vCPUs (Intel Xeon).", "r²SCAN+rVV10 energy and dipole of the stack in VASP, on 2×2 k-points (87 atoms): 1,610 s on 60 vCPUs (AMD EPYC).", "r²SCAN+rVV10 energy and dipole of the stack's lower sheet in VASP, on 2×2 k-points (48 atoms): 1,746 s on 60 vCPUs (AMD EPYC).", "r²SCAN+rVV10 energy and dipole of the stack's upper sheet in VASP, on 2×2 k-points (39 atoms): 265 s on 60 vCPUs (Intel Xeon)."]}